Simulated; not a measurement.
{"formula": "Ca3Mg2Cu2P4", "space_group": "P-3m1", "property": "effective masses", "method": {"name": "r²SCAN without spin–orbit coupling or phonons, as the bare bands' conductivity masses, averaged over each edge's carriers at 300 K", "program": "The DFT code and BoltzTraP2 26.3.1"}, "notes": ["A carrier's mass is the harmonic mean over directions.", "The distance to the next band is the least at one k-point, among the states within 0.1 eV of the edge.", "Spin–orbit coupling splits a degenerate valence top, and can make the holes' density-of-states mass lighter.", "Coordinates of k are in the reciprocal axes of the conventional cell."], "caution": "Some of these results are doubtful; see the notes after them.", "structure": {"cell": {"a": 4.104, "c": 14.827}, "sites": [["Ca", "1a", 0, 0, 0], ["Ca", "2c", 0, 0, 0.2617], ["Mg", "2d", "1/3", "2/3", 0.4369], ["Cu", "2d", "1/3", "2/3", 0.8685], ["P", "2d", "1/3", "2/3", 0.1309], ["P", "2d", "1/3", "2/3", 0.6175]], "relaxed_in": "r²SCAN", "starting_structure": "a calculated one, made by putting other elements into a structure from the Materials Project or the Crystallography Open Database and relaxing it with the learned potential PET-OMat"}, "values": {"electron_mass_mₑ": 0.68, "electron_masses_by_direction_mₑ": {"in the ab plane": 0.49, "along c": 3.4}, "electron_density_of_states_mass_mₑ": 2.4, "effective_density_of_conduction_states_at_300_K_per_cm3": 9.3e+19, "conduction_bottom_at": "near k = (0.49, 0, 0.25)", "distance_to_the_next_conduction_band_eV": 0.03, "hole_mass_mₑ": 0.32, "hole_masses_by_direction_mₑ": {"in the ab plane": 0.21, "along c": 26}, "hole_density_of_states_mass_mₑ": 0.92, "effective_density_of_valence_states_at_300_K_per_cm3": 2.2e+19, "valence_top_at": "Γ", "distance_to_the_next_valence_band_eV": 0.0}, "ground_state": {"method": "r²SCAN", "program": "dft", "energy_above_hull_meV_per_atom": 16, "magnetic_order": "none"}, "notes_on_the_results": {"notes": ["Two bands meet at the valence top.", "The gap of these bands, 0.55 eV, is well under HSE06's with spin–orbit coupling, 0.94, so a light band's mass is probably too light.", "The remaining notes are on the crystal's structure and ground state.", "At its size, the gap in r²SCAN is typically 20 to 40% too narrow, by our tests, and can be under half the real one."], "on_the_method": {"known_error": "These bands' gap is far from HSE06's, which our tests don't cover, and a light band's mass can then be off by a factor of two or more."}}, "run_times": {"this_property": ["r²SCAN single point with band energies, 2 runs (11 atoms, 144 k-points): 10 s (bands at 1 k-point) and 22 s (bands at 36 k-points) on 4 vCPUs (AMD EPYC).", "r²SCAN single point with band energies, 5 runs (11 atoms, 144 k-points): from 14 s (bands at 155 k-points) to 20 s (bands at 320 k-points) on 16 vCPUs (AMD EPYC), summing to 86 s.", "BoltzTraP2, band interpolation and Boltzmann transport (11 atoms, 7 bands, 554 irreducible k-points): 33 s on 4 vCPUs (Intel Xeon).", "Together these used 27 vCPU-minutes."]}}